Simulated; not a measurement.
{"formula": "Sc2Ti2Sn2N", "space_group": "I4/mmm", "property": "magnetic ground state among collinear orders", "method": {"name": "r²SCAN", "program": "dft", "known_error": "On metals with no moment on V to Ni or in an f shell in our tests, it told rightly whether a magnet has a net moment or is an antiferromagnet in 4 of 7, gave moments to 7 of 18 that have no magnetic order, and made weak magnets' moments several times too large. Its competing phases and elements may have used any of our builds. Put on one zero, their energies agreed within 0.13 meV per atom in nine of ten, but about one magnetic run in fifty ended in another state."}, "notes": ["The moments are spins alone, and a site's is that within a sphere whose radius is about 0.4 of its atom's shortest bond.", "The values with spin–orbit coupling rest on a further run, with no atom moved and the spins started along c. All the others leave it out."], "caution": "Some of these results are doubtful; see the notes after them.", "values": {"magnetic_order": "antiferromagnetic", "kind_of_order_is_decided_in_this_method": true, "net_moment_μB_per_formula_unit": 0.0, "site_moments_μB": {"Ti": [0.38, -0.38, 0.0]}, "with_spin_orbit": {"sizes_of_spin_moments_μB": {"Ti": {"from": 0.0, "to": 0.4}}}, "without_it_on_the_same_k_points": {"sizes_of_spin_moments_μB": {"Ti": {"from": 0.0, "to": 0.4}}}, "list_of_orders": [{"order": "the ground state's order (spins opposed in all of the other Ti–Ti pairs at 4.17 Å)", "energy_meV_per_magnetic_atom": -14.6}, {"order": "no moments", "energy_meV_per_magnetic_atom": 0}]}, "structure": {"cell": {"a": 4.178, "c": 14.817}, "sites": [["Sc", "4e", 0, 0, 0.154], ["Ti", "4c", 0, 0.5, 0], ["Sn", "4e", 0, 0, 0.3584], ["N", "2a", 0, 0, 0]], "relaxed_in": "r²SCAN", "starting_structure": "a calculated one from the Alexandria database"}, "ground_state": {"method": "r²SCAN", "program": "dft", "energy_above_hull_meV_per_atom": 0}, "notes_on_the_results": {"notes": ["By their coarse meshes of k-points, the list's energies can be several meV off.", "Spins are opposed in half of the Ti–Ti pairs at 4.18 Å and in all at 5.91 Å. The spins form alternating (101) layers, 4.0 Å apart. The pairs that N bridges at over 140° are Ti–N–Ti at 4.18 Å (180°), all parallel. Only some starts reach its moments, and DFT often gives such a metal moments that the real one lacks, so this one's may not be real.", "This is the lowest state found from ten collinear starts. The list's distances and energies, per magnetic atom, are from rougher runs with fewer k-points, on the structure relaxed from parallel spins. With the two compared states relaxed and with the full k-points, this state lies 15.3 meV per magnetic atom below the state without moments. The atoms that count as magnetic here are half of the Ti."]}}